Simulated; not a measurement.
{"formula": "Mg2SnSiAs4", "space_group": "I-4", "property": "point defect", "of": {"defect": "Al on Sn's site"}, "method": {"name": "r²SCAN+rVV10 supercell at one k-point, searched from several starting structures in PBEsol, corrected for its size, and set against HSE06's band edges", "program": "VASP 6.6.1, with our DFT code for the band edges and the permittivity, and pydefect 0.10.1 for the correction", "known_error": "Twenty-four acceptors' levels were 0.26 eV from measured ones on average, and mostly too deep; formation energies were 0.5 eV off for Schottky and Frenkel pairs, nearly all in halides, and a like calculation of neutral oxygen vacancies was 0.8 eV off."}, "notes": ["Charges from +1 to −1 were calculated, in a supercell of 48 atoms whose images lie 11.0 Å apart. There, at one mean-value k-point, away from Γ, VASP relaxed nine defect structures with PBEsol, and then, with r²SCAN+rVV10, the best at each charge that the defect held. A relaxation stops, often at its first step in the second functional, once it is predicted to gain under 4 meV more in the first or 8 meV in the second, and that gain is counted. One that runs out of steps may have up to 50 meV left. The size correction (after Kumagai and Oba) uses a static permittivity of 11.3 to 11.8 by axis.", "Only the nearest neighbours are listed, so longer bonds may be left out.", "The remaining notes are on the crystal's structure and ground state.", "The gap in r²SCAN+rVV10 is typically 20 to 30% too narrow, by our tests."], "values": {"host_band_gap_eV": 1.89, "stable_charges": [0, -1], "transition_levels": [{"charges": "0/-1", "above_valence_band_eV": 0.04, "below_conduction_band_eV": 1.85, "kind": "shallow acceptor"}], "formation_energy_with_fermi_level_at_valence_band_top_eV": {"+1": 1.46, "0": 1.22, "-1": 1.26}, "formation_energy_with_fermi_level_in_mid_gap_eV": 0.31, "growth_for_these_energies": {"favours_the_defect": "most", "chemical_potentials_from_elements_at_0_K_eV": {"Al": -1.15, "Sn": -0.22}, "in_equilibrium_with": ["solid MgSnAs₂ from the Materials Project", "solid AlAs from the Materials Project", "solid Mg₃As₂ from the Materials Project", "solid MgAs₄ from the Materials Project"]}}, "structure": {"cell": {"a": 5.979, "c": 11.294}, "sites": [["Mg", "2a", 0, 0, 0], ["Mg", "2c", 0, 0.5, 0.25], ["Sn", "2b", 0, 0, 0.5], ["Si", "2d", 0, 0.5, 0.75], ["As", "8g", 0.2297, 0.268, 0.8665]], "relaxed_in": "r²SCAN+rVV10", "starting_structure": "a calculated one from the Open Quantum Materials Database"}, "ground_state": {"method": "r²SCAN+rVV10", "program": "our DFT code", "energy_above_hull_meV_per_atom": 3, "magnetic_order": "none"}, "notes_on_the_results": {"notes": ["Aligned by the mean electrostatic potential, HSE06's valence-band top lies 0.19 eV below r²SCAN+rVV10's, and its conduction-band bottom 0.12 eV above r²SCAN+rVV10's, whose gap is 1.58 eV with the supercell's settings. These values leave out spin–orbit coupling, which narrows the ground state's gap by 0.06 eV. Unless it is said below, a deep level stays put while those edges move, so its depth changes by that edge's shift.", "The level (0/−1) is shallow: no deeper state of its hole was found by a search that began in PBEsol, and a hydrogen-like model with a calculated band mass of 0.41 free-electron masses binds it by roughly 0.042 eV. No positive state was found to be stable in the gap (though the crossing (+1/−1) lies only 0.10 eV inside the valence band).", "At a charge of −1, it has 4 As at 2.46 Å, where Sn had 4 As at 2.61 Å.", "At a charge of +1 it or the atoms near it can rearrange, but the best such structure that was found misses being stable by 0.24 eV where it comes nearest: it has 4 As at 2.39 to 2.52 Å, where Sn had 4 As at 2.61 Å, and lies 0.5 Å off the site, and 2 As atoms have moved 0.8 to 0.9 Å off their sites, and two As have formed a bond of 2.66 Å.", "These energies put the crystal 3 meV per atom above its competing phases of other formulas, which is within the functional's error, so it is taken as level with them, which narrows the chemical potentials' range or fixes them.", "With the Fermi level less than 0.63 eV below the conduction-band bottom its energy is below zero, so it would form until it had pushed the Fermi level back."]}, "run_times": {"this_property": ["Our DFT code, r²SCAN single point, 2 runs (8 atoms): 8 s (4×4×4 k-mesh) and 13 s (200 k-points) on 4 vCPUs (AMD EPYC).", "Our DFT code, r²SCAN single point with band energies, 2 runs (8 atoms, 4×4×4 k-mesh): 10 s (bands at 18 k-points) and 19 s (bands at 62 k-points) on 4 vCPUs (AMD EPYC).", "Our DFT code, HSE06 single point with band energies (8 atoms, 4×4×4 k-mesh, bands at 3 k-points): 59 s on 16 vCPUs (AMD EPYC).", "Our DFT code, r²SCAN single point with band energies (8 atoms, 5×5×5 k-mesh, bands at 4 k-points): 9 s on 4 vCPUs (AMD EPYC).", "Our DFT code, r²SCAN DFPT Γ-point phonons, permittivity and Born charges with their ground state (8 atoms, 75 k-points, 7×7×7 k-mesh for the density and further k-points of its own for the field's response): 69 s on 16 vCPUs (AMD EPYC).", "pydefect, finite-size charge corrections, 9 runs: 2 s each on 4 vCPUs (AMD EPYC), summing to 18 s.", "Its runs, timed or not, include those on the perfect crystal, and any on an element, but not those behind its hull of competing phases."]}}